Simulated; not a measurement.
{"formula": "Tl5Nb2S4Cl9", "space_group": "Immm", "property": "refractive index and optical absorption", "method": {"name": "r²SCAN+rVV10 by independent particles, moved to HSE06's gap, without excitons, local fields, phonons or spin–orbit coupling", "program": "dft", "known_error": "In our tests on 54 crystals with direct gaps over 1.2 eV, it missed the refractive index measured below the gap by 3% on average, while Abbe numbers were about a quarter too high, and absorption near the edge was often only half the measured."}, "notes": ["If p, d or f levels of Tl form a band edge, spin–orbit coupling mixes them, which can brighten a weak or forbidden transition, though not one that parity forbids, and can shrink the spread between polarisations.", "The onsets share the error of HSE06's gap. We have no test on such crystals, and in our tests on other compounds of early transition metals HSE06 was usually wider than the measured gap, mostly an edge of absorption, by 0.4 to 1.0 eV.", "In our tests on five halides of Tl or Pb, HSE06's gap with the coupling was 0.4 to 1.0 eV narrower than the measured one.", "Coordinates of k are in the reciprocal axes of the conventional cell.", "The remaining notes are on the crystal's structure and ground state.", "The gap in r²SCAN+rVV10 is typically 20 to 30% too narrow, by our tests."], "structure": {"cell": {"a": 6.939, "b": 9.411, "c": 15.686}, "sites": [["Tl", "2a", 0, 0, 0], ["Tl", "8l", 0, 0.2834, 0.3343], ["Nb", "4j", 0.5, 0, 0.4079], ["S", "8n", 0.2558, 0.3932, 0], ["Cl", "2b", 0, 0.5, 0.5], ["Cl", "8l", 0, 0.2343, 0.1379], ["Cl", "8m", 0.2525, 0, 0.2891]], "relaxed_in": "r²SCAN+rVV10", "starting_structure": "a calculated one from the Materials Project"}, "values": {"refractive_index_at_long_wavelengths": 2.27, "electronic_permittivity": 5.17, "refractive_index_at_589_nm": 2.39, "refractive_index_at_589_nm_by_polarisation": {"along a": 2.34, "along b": 2.32, "along c": 2.52}, "birefringence_at_long_wavelengths": 0.13, "birefringence_at_589_nm": 0.201, "abbe_number": null, "onset_of_direct_absorption_at_1_per_μm_eV": 2.99, "onset_above_band_gap_eV": 0.57, "onset_of_direct_absorption_at_10_per_μm_eV": 3.32, "direct_absorption_at_589_nm_per_μm": 0, "efficiency_of_an_ideal_solar_cell_0.5_μm_thick_by_direct_absorption_percent": 4.0}, "ground_state": {"method": "r²SCAN+rVV10", "program": "dft", "energy_above_hull_meV_per_atom": 0, "magnetic_order": "none"}, "notes_on_the_results": {"notes": ["Every transition is moved up by 0.76 eV, which makes the least direct gap 2.43 eV, as in HSE06. That is also its band gap, to within 0.02 eV.", "The transition across r²SCAN+rVV10's least direct gap, at the zone-boundary point k = (0.5, 0.5, 0), is forbidden or nearly so: its Kane energy 2|p|²/m is under 0.01 eV. The first transition at that point whose mean Kane energy is 1 eV or more lies 1.54 eV higher.", "Direct absorption that is under 1 per μm, but can still matter in a thick piece, begins at the least direct gap of 2.43 eV.", "Some polarisation reaches 1 per μm at 2.96 eV, and at 3.45 eV all of them do, a spread of 0.49 eV. By axis, it is first reached at 3.45 eV along a, 3.10 eV along b and 2.96 eV along c.", "Up to 9 eV, the mean ε₂, smoothed, has peaks of 1.8 at 3.4 eV, 4.2 at 4.5 eV and 8.3 at 6.8 eV.", "The mean index rises by 0.1115 from 656 to 486 nm, for an Abbe number of 12.5, which doesn't count, since the crystal absorbs at or near those wavelengths.", "Sunlight (AM1.5G) offers 7.2 mA/cm² above the band gap of 2.42 eV, of which a film 500 nm thick on a mirror, with no reflection at its front, absorbs 2.1. With only the radiative loss of a perfect absorber with that gap, a film's efficiency would be 4.0%."]}, "run_times": {"this_property": ["HSE06 single point with band energies (20 atoms, 32 k-points, bands at 4 k-points): 39 s on 32 vCPUs (AMD EPYC).", "r²SCAN+rVV10 single point with independent-particle optics, 2 runs (20 atoms, 32 k-points): 65 s (1 k-point for the optics, 46 empty bands) and 17 min (103 empty bands) on 4 vCPUs (AMD EPYC).", "Together these used 95 vCPU-minutes."]}}